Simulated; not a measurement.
{"formula": "Zn2GaPN4", "space_group": "I-4", "property": "point defect", "of": {"defect": "Li on Zn's site", "site": ["Zn", "2c", 0, 0.5, 0.25]}, "method": {"name": "HSE06 supercell at one k-point, with the atoms held where r²SCAN left them after a search in PBEsol, and corrected for its size", "program": "VASP 6.6.1, with our DFT code for the band gap and the permittivities, and pydefect 0.10.1 for the correction", "known_error": "Only two deep acceptors' levels were checked, which were 0.06 and 0.13 eV deeper than measured; it binds localised holes less deeply than our study in r²SCAN, by up to 2 eV in the widest gaps."}, "notes": ["Only the nearest neighbours are listed, so longer bonds may be left out.", "The remaining notes are on the crystal's structure and ground state.", "The gap in r²SCAN is typically 20 to 30% too narrow, by our tests."], "caution": "Some of these results are doubtful; see the notes after them.", "values": {"host_band_gap_eV": 3.88, "stable_charges": [0, -1], "further_charges_may_be_stable": true, "transition_levels": [{"charges": "0/-1", "above_valence_band_eV": 0.39, "below_conduction_band_eV": 3.49}]}, "structure": {"cell": {"a": 4.471, "c": 8.479}, "sites": [["Zn", "2a", 0, 0, 0], ["Zn", "2c", 0, 0.5, 0.25], ["Ga", "2b", 0, 0, 0.5], ["P", "2d", 0, 0.5, 0.75], ["N", "8g", 0.2047, 0.7216, 0.6363]], "relaxed_in": "r²SCAN", "starting_structure": "a calculated one from the Alexandria database"}, "ground_state": {"method": "r²SCAN", "program": "our DFT code", "energy_above_hull_meV_per_atom": 12, "magnetic_order": "none"}, "notes_on_the_results": {"notes": ["Charges from +1 to −1 were calculated, in a supercell of 80 atoms whose images lie 9.6 Å apart. There, at one mean-value k-point, away from Γ, VASP relaxed seven defect structures with PBEsol, and then, with r²SCAN, the best at each charge that the defect held. A relaxation stops, often at its first step in the second functional, once it is predicted to gain under 4 meV more in the first or 8 meV in the second, and that gain is counted. One that runs out of steps may have up to 50 meV left. The size correction (after Kumagai and Oba) uses a static permittivity of 9.9 to 10.0 by axis. Of two sites it is on the one that is lowest at a charge of −1, by 0.20 eV in PBEsol. Its other charges were started only there, and on another site its levels may differ.", "VASP then ran HSE06 on two of the defect's structures and on the perfect cell, with the atoms held. Those are the states that were stable in r²SCAN or might become so, and the hybrid hasn't tested any other charge. The valence-band top is the perfect cell's highest level, moved by r²SCAN's step from its k-point to the true top, and the gap of 3.9 eV is HSE06's by our DFT code.", "As the Fermi level rises through the gap, the defect's charge goes from 0 to −1. (0/−1) lies 0.39 eV above the valence-band top and 3.49 eV below the conduction-band bottom. No positive state was found to be stable in the gap (but no starting structure put a second hole into the first one's distortion).", "Counting from the valence-band top, the study from r²SCAN's energies, in the same gap, has (0/−1) at 0.54 eV. That study's energy at a charge of 0 isn't plain r²SCAN's, whose self-interaction tends to spread a carrier. The trapped hole's energy is taken from its orbital, as calculated in the same structure without that carrier.", "At a charge of −1, it has 4 N at 2.09 Å, where Zn had 4 N at 2.05 Å. At a charge of 0, with one unpaired electron and 73% of the atoms' spin on two N, it has 4 N at 2.00 to 2.38 Å, where Zn had 4 N at 2.05 Å.", "With self-interaction taken out, the study in r²SCAN traps a hole 0.54 eV from the valence-band top, at a charge of 0. Methods can differ by half an eV or more on such a carrier, even on one structure.", "HSE06 often makes so wide a gap too narrow, by a few tenths of an eV or, in the widest, by over 2 eV, so levels may lie further from one edge or both than is given, and one just inside the true gap may be missed.", "The remaining notes are on the crystal's structure and ground state.", "The crystal lies 12 meV per atom above another structure of this formula, one from our own calculations in space group Pc."]}, "run_times": {"this_property": ["Our DFT code, r²SCAN single point (8 atoms, 5×5×5 k-mesh): 6 s on 4 vCPUs (AMD EPYC).", "Our DFT code, HSE06 single point with band energies (8 atoms, 5×5×5 k-mesh, bands at 3 k-points): 32 s on 16 vCPUs (AMD EPYC).", "Our DFT code, r²SCAN single point with band energies (8 atoms, 245 k-points, bands at 4 k-points): 9 s on 4 vCPUs (AMD EPYC).", "Our DFT code, r²SCAN DFPT Γ-point phonons, permittivity and Born charges with their ground state (8 atoms, 5×5×5 k-mesh, further k-points of its own for the field's response): 9 s on 16 vCPUs (AMD EPYC).", "pydefect, finite-size charge corrections, 10 runs: 2 to 3 s each on 4 vCPUs (AMD EPYC), summing to 23 s.", "Its runs, timed or not, include those on the perfect crystal, and the semilocal search for the defect's structures."]}}